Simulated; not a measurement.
{"formula": "V3FeN", "space_group": "Cmcm", "property": "magnetic ground state among collinear orders", "method": {"name": "r²SCAN", "program": "dft", "known_error": "On metals of V to Ni other than oxides and halides in our tests, it told rightly whether a magnet has a net moment or is an antiferromagnet in 82 of 96, made strong magnets' net moments 14% too large on average, and gave moments to 13 of 22 that have no magnetic order. Its competing phases and elements may have used any of our builds. Put on one zero, their energies agreed within 0.13 meV per atom in nine of ten, but about one magnetic run in fifty ended in another state."}, "notes": ["The moments are spins alone, and a site's is that within a sphere whose radius is about 0.4 of its atom's shortest bond.", "A label such as V1 counts that element's sites, in the structure's order.", "Plain r²SCAN's moments in the antiferromagnetic metals that we tested were about right where the measured ones are large, but 1 to 2 μB too high where those are about 2 μB or less. Plain r²SCAN also gives moments, small or large, to many metals that have no magnetic order."], "caution": "Some of these results are doubtful; see the notes after them.", "structure": {"cell": {"a": 2.876, "b": 10.055, "c": 7.735}, "sites": [["V", "4c", 0, 0.0487, 0.25], ["V", "8f", 0, 0.3678, 0.0487], ["Fe", "4c", 0, 0.7412, 0.25], ["N", "4a", 0, 0, 0]], "relaxed_in": "r²SCAN", "starting_structure": "a calculated one from the Alexandria database"}, "values": {"magnetic_order": "antiferromagnetic", "kind_of_order_is_decided_in_this_method": true, "net_moment_μB_per_formula_unit": 0.0, "site_moments_μB": {"V1": [0.37, -0.37], "V2": [0.12, -0.12], "Fe": [2.07, -2.07]}, "list_of_orders": [{"order": "the ground state's order (spins opposed in none of the Fe–Fe pairs at 2.87 Å, none at 4.13 Å, all at 5.23 Å and all at 6.20 Å)", "energy_meV_per_magnetic_atom": -12.1}, {"order": "parallel spins", "energy_meV_per_magnetic_atom": 0}, {"order": "spins opposed in all of the Fe–Fe pairs at 2.87 Å, half at 4.13 Å, half at 5.23 Å and none at 6.20 Å", "energy_meV_per_magnetic_atom": 6.6}, {"order": "spins opposed in all of the Fe–Fe pairs at 2.87 Å, half at 4.13 Å, half at 5.23 Å and all at 6.20 Å", "energy_meV_per_magnetic_atom": 15.1}]}, "ground_state": {"method": "r²SCAN", "program": "dft", "energy_above_hull_meV_per_atom": 127}, "notes_on_the_results": {"notes": ["By their coarse meshes of k-points, the list's energies can be several meV off.", "Spins are parallel out to 4.13 Å, and opposed in all of the Fe–Fe pairs at 5.23 Å and in none at 5.75 Å. The spins form alternating (010) layers, 5.0 Å apart. The pairs that N bridges at over 140° are V–N–V at 3.99 Å (180°), all opposed.", "This is the lowest state found from 65 collinear starts. The list's distances and energies, per Fe, are from rougher runs with fewer k-points, on the structure relaxed from parallel spins. With the two compared states relaxed and with the full k-points, this state lies 14.5 meV per Fe below parallel spins. The list leaves out further states, from +18.1 up."]}}